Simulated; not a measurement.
{"formula": "Na4CaP6O18", "space_group": "C2/c", "property": "spin–orbit splittings at the band edges", "method": {"name": "r²SCAN with spin–orbit coupling", "program": "dft", "known_error": "In our tests on 11 semiconductors with no atom heavier than tellurium, r²SCAN's split-off energies were typically 5% under the measured ones (in Carrier and Wei, arXiv:cond-mat/0403409), while its gaps are usually too narrow, and its spin splittings have had only one test against measurement (Sakano et al., arXiv:1205.3005)."}, "notes": ["The bands, and so the gap, were made self-consistent with spin–orbit coupling, with no atom moved.", "The crystal has an inversion, which with time reversal keeps every level twofold, so no band's spins are split.", "The remaining notes are on the crystal's structure and ground state.", "The gap in r²SCAN is typically 20 to 30% too narrow, by our tests."], "structure": {"cell": {"a": 13.076, "b": 8.104, "c": 13.951, "beta": 95.87}, "sites": [["Na", "8f", 0.1642, 0.1219, 0.4681], ["Na", "8f", 0.1668, 0.3721, 0.9156], ["Ca", "4e", 0, 0.8774, 0.25], ["P", "8f", 0.0852, 0.1918, 0.1122], ["P", "8f", 0.0922, 0.4533, 0.6168], ["P", "8f", 0.2292, 0.3576, 0.253], ["O", "8f", 0.0009, 0.073, 0.1255], ["O", "8f", 0.0128, 0.3281, 0.6336], ["O", "8f", 0.0331, 0.3719, 0.1015], ["O", "8f", 0.1536, 0.1628, 0.0352], ["O", "8f", 0.153, 0.2088, 0.2153], ["O", "8f", 0.1599, 0.4287, 0.5389], ["O", "8f", 0.1591, 0.4846, 0.7187], ["O", "8f", 0.1776, 0.1466, 0.8007], ["O", "8f", 0.2398, 0.3583, 0.3596]], "relaxed_in": "r²SCAN", "starting_structure": "a measured one from the Crystallography Open Database"}, "values": {"r²SCAN_gap_without_the_coupling_eV": 6.21, "r²SCAN_gap_with_the_coupling_eV": 6.21, "valence_top_at": "Γ", "conduction_bottom_at": "Γ", "valence_spin_splitting_meV": 0, "valence_spin_splitting_coefficient_α_eV_Å": 0, "conduction_spin_splitting_meV": 0, "conduction_spin_splitting_coefficient_α_eV_Å": 0}, "ground_state": {"method": "r²SCAN", "program": "dft", "energy_above_hull_meV_per_atom": 6, "magnetic_order": "none"}, "notes_on_the_results": {"notes": ["Without the coupling, neither edge is a threefold level that lies clear of the other bands, so no split-off energy is given."]}, "run_times": {"this_property": ["r²SCAN+SOC single point with band energies (58 atoms, 18 k-points, with a search for the band edges over many further k-points): 53 s on 16 vCPUs (AMD EPYC)."]}}